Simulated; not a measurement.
{"formula": "YZr2", "space_group": "Cmcm", "property": "orbital make-up of the electronic states", "method": {"name": "r²SCAN, with Löwdin's projections of the states", "program": "our DFT code", "known_error": "In our tests on 61 crystals, our DFT code and VASP agreed within 0.05 eV on a centre and 1 point on a share nine times in ten, but another choice of orbitals often changes a share by 10 to 60% of itself, and typically moves a centre by 0.1 eV, or by 0.3 for an early metal's d and 0.7 for a metal's p."}, "notes": ["Our DFT code projects the states on free atoms' orbitals, made orthogonal by Löwdin's method, and our own script averages over energy, so counts and shares are approximate.", "A shell's centre is the mean energy of the middle 80% of its filled states, over all its element's atoms, and its marks are the means around their 10% and 90% points. Its count includes its share of the bonds, so a formally empty shell has one too.", "Energies are from the Fermi level, and states are counted down to −17 eV. A shell may have gaps between its marks, so its centre is a mean and needn't be a level. Weight in a distant band can pull a mark far out, and the centre too.", "Densities of states are of both spins, and are converged to about 5%, except beside narrow peaks and in dips. Those at the Fermi level are averaged over about 0.1 eV, so beside a steep edge they take in its tail.", "The rest of the states lies in shells that aren't named, such as most elements' outer s, or in no orbital, as between the atoms. Most metals' empty p shells aren't projected on, so their neighbours' counts and shares take in part of that weight.", "The d shell of Y is wide enough to take in part of the neighbours' states, so its weight in the filled states and at the Fermi level can be too high."], "caution": "The crystal's structure or ground state is in some doubt; see the notes after the results.", "structure": {"cell": {"a": 3.349, "b": 17.73, "c": 5.276}, "sites": [["Y", "4c", 0, 0.2156, 0.25], ["Zr", "4c", 0, 0.5508, 0.25], ["Zr", "4c", 0, 0.8973, 0.25]], "relaxed_in": "r²SCAN", "starting_structure": "a calculated one from the Alexandria database"}, "values": {"filled_shells": {"Y 4d": {"electrons_per_atom": 2.2, "centre_eV": -1.06, "lower_mark_eV": -2.3, "upper_mark_eV": -0.2}, "Zr 4d": {"electrons_per_atom": 3.0, "centre_eV": -1.23, "lower_mark_eV": -2.4, "upper_mark_eV": -0.3}}, "states_at_the_fermi_level_per_eV_per_atom": 1.09, "mean_states_per_eV_per_atom_in_ranges_from_the_fermi_level": {"−1.5 to 0 eV": 1.28, "−0.3 to 0 eV": 1.27, "0 to 0.3 eV": 0.77, "0 to 1.5 eV": 1.34}, "shares_at_the_fermi_level_percent": {"Zr 4d": 58, "Y 4d": 31, "the rest": 11}, "states_at_the_fermi_level_per_eV_per_atom_of_its_element": {"Y 4d": 1.02, "Zr 4d": 0.94}}, "ground_state": {"method": "r²SCAN", "program": "our DFT code", "energy_above_hull_meV_per_atom": 93, "magnetic_order": "none"}, "notes_on_the_results": {"notes": ["Within 1.5 eV of the Fermi level the density of states, per eV and atom and averaged over about 0.1 eV, is highest (1.84) at the upper end of that range. Within 1.5 eV of the Fermi level it is lowest (0.71) at +0.15 eV.", "The remaining notes are on the crystal's structure and ground state.", "Another structure of this formula, one from OQMD in space group Cmcm too but with its atoms arranged differently, lies 20 meV per atom below the crystal."]}, "run_times": {"this_property": ["Our DFT code, r²SCAN single point with density of states (6 atoms, 847 k-points, 5,200-point k-mesh for the density of states): 69 s on 16 vCPUs (Intel Xeon)."]}}